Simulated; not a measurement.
{"formula": "TaAu3", "space_group": "P4/mmm", "property": "Mössbauer parameters", "of": {"nucleus": "197Au"}, "method": {"name": "r²SCAN", "program": "dft", "known_error": "Those of linear gold(I) were 11 to 38% too small, and those of square-planar gold(III) up to 1.9 mm/s off, most of all where the measured one is near zero."}, "notes": ["Spin–orbit coupling is left out, which can move the gradients at and beside Ta and Au. In our tests it moved some heavy elements' by next to nothing, and Bi's in Bi₂Se₃ by over half.", "The line was fitted to shifts from −1.47 to +2.45 mm/s, so one outside that range may be further off."], "values": {"sites": {"Au1": {"isomer_shift_mm_per_s": null, "quadrupole_splitting_mm_per_s": 0.93, "Vzz_1e21_V_per_m2": 8.78, "asymmetry": 0, "Vzz_axis": "along c"}, "Au2": {"isomer_shift_mm_per_s": null, "quadrupole_splitting_mm_per_s": -0.69, "Vzz_1e21_V_per_m2": -6.53, "asymmetry": 0, "Vzz_axis": "along c"}}}, "structure": {"cell": {"a": 2.93, "c": 8.128}, "sites": [["Ta", "1a", 0, 0, 0], ["Au", "1b", 0, 0, 0.5], ["Au", "2h", 0.5, 0.5, 0.2423]], "relaxed_in": "r²SCAN", "starting_structure": "a calculated one from the Alexandria database"}, "ground_state": {"method": "r²SCAN", "program": "dft", "energy_above_hull_meV_per_atom": 2, "magnetic_order": "none"}, "notes_on_the_results": {"notes": ["The parameters are for atoms at rest. Velocities are for the γ ray of 77.3 keV. The splitting has the sign of eQVzz, for the ground level's tabulated quadrupole moment Q of +547 mb (Stone, IAEA, INDC(NDS)-0833, 2021). A site's number counts its element's sites in the structure's order.", "At Au1 the isomer shift comes out as +0.29 mm/s.", "At Au2 the isomer shift comes out as +2.66 mm/s.", "By Löwdin's projections in the DFT code, Au1's d orbitals hold 9.77 electrons, and dxy + dx²−y² − (dxz + dyz)/2 − dz² is +0.01, with z along the axis of Vzz; Au2's d orbitals hold 9.60 electrons, and dxy + dx²−y² − (dxz + dyz)/2 − dz² is +0.04, with z along the axis of Vzz. These counts move charge from anions to cations, so they compare only between sites with like neighbours, and to about 0.03 electron. A positive imbalance makes Vzz more positive, but uneven p orbitals, which aren't counted, often outweigh it.", "The isomer shift is against a source in Pt, from the density at the nucleus by a straight line that is fitted to the measured shifts of 12 sites. It misses those by nearly a fifth of their range, so the shift isn't given as a value."]}, "run_times": {"this_property": ["r²SCAN single point with electric field gradients (4 atoms, 14,400 k-points): 1.8 min on 4 vCPUs (Intel Xeon).", "r²SCAN single point with electric field gradients on a coarser k-mesh as a check (4 atoms, 5,488 k-points): 34 s on 4 vCPUs (Intel Xeon).", "r²SCAN single point (4 atoms, 3,072 k-points): 23 s on 4 vCPUs (AMD EPYC).", "Together these used 11 vCPU-minutes."]}}